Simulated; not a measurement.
{"formula": "Ba2VO(PO4)2", "space_group": "C2/c", "property": "core-level binding energy in X-ray photoemission", "of": {"line": "Ba 3d5/2"}, "method": {"name": "r²SCAN+U (U = 1 eV on V) without the valence electrons' spin–orbit coupling, with a core electron taken out of one atom in a supercell of 84 atoms, and the valence electrons relaxed (ΔSCF)", "program": "dft", "known_error": "We have set no line with a U against a measurement. Without one, r²SCAN's own energies in crystals with a gap were usually too high, by up to 1.3 eV for a 1s line and 3.8 for others."}, "notes": ["The spins were started in the crystal's ferromagnetic order.", "Counted from the valence band's top, an energy tells as much of that top as of the atom's charge, and a spectrum that is counted from the Fermi level would lie higher.", "The energies are the calculation's own, with no measured line to set their scale. In the supercell, the DFT code's search for a lower state of the electrons was off. Satellites, vibrations and surfaces are left out.", "The remaining notes are on the crystal's structure and ground state.", "A measured crystal that otherwise matches it is reported with a distortion to a lower symmetry, which the calculated one lacks.", "r²SCAN+U can choose the wrong magnetic order, or give one to a crystal that really has none.", "A U can give moments to a compound with one d electron that really has none, as it does the metal SrVO₃, and VO₂, whose ions really pair."], "caution": "The crystal's structure or ground state is in some doubt; see the notes after the results.", "structure": {"cell": {"a": 17.633, "b": 5.483, "c": 9.453, "beta": 110.28}, "sites": [["Ba", "8f", 0.1628, 0.0183, 0.3271], ["V", "4e", 0, 0.5655, 0.25], ["P", "8f", 0.1306, 0.4687, 0.5743], ["O", "4e", 0, 0.8626, 0.25], ["O", "8f", 0.0557, 0.4008, 0.4351], ["O", "8f", 0.1037, 0.4867, 0.7149], ["O", "8f", 0.1693, 0.2901, 0.0581], ["O", "8f", 0.1909, 0.2571, 0.6016]], "relaxed_in": "r²SCAN+U (U = 1 eV on V)", "starting_structure": "a measured one from the Crystallography Open Database"}, "values": {"binding_energy_from_the_valence_band_top_eV": 778.26, "counted_from": "the valence band's top"}, "ground_state": {"method": "r²SCAN+U", "program": "dft", "energy_above_hull_meV_per_atom": 0, "magnetic_order": "ferromagnetic", "kind_of_order_is_decided_in_this_method": false}, "notes_on_the_results": {"notes": ["The hole leaves the supercell charged. The DFT code adds 0.60 eV for its periodic images, with the electrons' permittivity of 3.0 to 3.2 that it gives in PBEsol+U.", "The remaining notes are on the crystal's structure and ground state.", "The crystal's relaxation began in space group C2 with 28 atoms in the primitive cell, and ended within 0.03 Å of the higher symmetry of space group C2/c.", "The magnetic order is undecided, since the lowest states are too close to rank with confidence."]}, "run_times": {"this_property": ["r²SCAN+U single point (28 atoms, 9 k-points, spin-polarised): 21 s on 4 vCPUs (AMD EPYC).", "PBEsol+U DFPT permittivity and Born charges with their ground state (28 atoms, 48 k-points, further k-points of its own for the field's response, spin-polarised): 81 s on 16 vCPUs (AMD EPYC).", "pydefect, image-charge correction: 1 s on 4 vCPUs (Intel Xeon).", "r²SCAN+U ΔSCF core-level binding energy from a ground state and a core-hole run (84 atoms, 3 k-points, spin-polarised): 2.6 min on 16 vCPUs (AMD EPYC).", "r²SCAN single point (28 atoms, 9 k-points, spin-polarised): 35 s on 4 vCPUs (AMD EPYC).", "r²SCAN ΔSCF core-level binding energy from a ground state and a core-hole run, with its SCF unconverged (84 atoms, 3 k-points, spin-polarised): 6.1 min on 16 vCPUs (AMD EPYC).", "Together these used 2.7 vCPU-hours."]}}